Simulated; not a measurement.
{"formula": "NaBa4Ru3O12", "space_group": "P6_3mc", "property": "orbital make-up of the electronic states", "method": {"name": "r²SCAN, with Löwdin's projections of the states", "program": "our DFT code", "known_error": "In our tests on 61 crystals, our DFT code and VASP agreed within 0.05 eV on a centre and 1 point on a share nine times in ten, but another choice of orbitals often changes a share by 10 to 60% of itself, and typically moves a centre by 0.1 eV, or by 0.3 for an early metal's d and 0.7 for a metal's p."}, "notes": ["Our DFT code projects the states on free atoms' orbitals, made orthogonal by Löwdin's method, and our own script averages over energy, so counts and shares are approximate.", "A shell's centre is the mean energy of the middle 80% of its filled states, over all its element's atoms, and its marks are the means around their 10% and 90% points. Its count includes its share of the bonds, so a formally empty shell has one too.", "What a shell has below the lowest energy that is counted, as in the 2s bands of N, O and F, is left out, so its count can be short.", "Energies are from the valence-band top, and states are counted down to −12 eV, or −17 for Ba 5p. A shell may have gaps between its marks, so its centre is a mean and needn't be a level. Weight in a distant band can pull a mark far out, and the centre too.", "The shares of the highest filled and the lowest empty state are means over any states that are degenerate with them. Those within 0.3 eV can differ, since a flatter band nearby can outweigh that state.", "The rest of the states lies in shells that aren't named, such as most elements' outer s, or in no orbital, as between the atoms. Most metals' empty p shells aren't projected on, so their neighbours' counts and shares take in part of that weight.", "The empty d shell of Ba is projected on for the shares, and not for the counts.", "The d shell of Ba is wide enough to take in part of the neighbours' states, so its weight in the filled states can be too high.", "These states are calculated without spin–orbit coupling, which would split Ba 5p.", "The remaining notes are on the crystal's structure and ground state.", "r²SCAN can choose the wrong magnetic order, or give one to a crystal that really has none."], "caution": "The crystal's structure or ground state is in some doubt; see the notes after the results.", "values": {"filled_shells": {"Ba 5p": {"electrons_per_atom": 5.9, "centre_eV": -11.33, "lower_mark_eV": -11.7, "upper_mark_eV": -10.4}, "Ru 4d": {"electrons_per_atom": 5.6, "centre_eV": -4.27, "lower_mark_eV": -6.3, "upper_mark_eV": -0.3}, "O 2p": {"electrons_per_atom": 5.0, "centre_eV": -2.86, "lower_mark_eV": -5.7, "upper_mark_eV": -0.9}}, "shares_within_0.3_eV_of_the_valence_band_top_percent": {"O 2p": 53, "Ru 4d": 41, "Ba 5d": 4, "the rest": 3}, "shares_within_0.3_eV_of_the_conduction_band_bottom_percent": {"Ru 4d": 61, "O 2p": 33, "Ba 5d": 3, "the rest": 3}, "shares_of_the_highest_filled_state_percent": {"O 2p": 54, "Ru 4d": 40, "Ba 5d": 4, "the rest": 2}, "shares_of_the_lowest_empty_state_percent": {"Ru 4d": 64, "O 2p": 27, "Ba 5d": 6, "the rest": 3}}, "structure": {"cell": {"a": 5.802, "c": 19.269}, "sites": [["Na", "2b", "1/3", "2/3", -0.0012], ["Ba", "2a", 0, 0, 0.0562], ["Ba", "2b", "1/3", "2/3", 0.1851], ["Ba", "2b", "1/3", "2/3", 0.4371], ["Ba", "2b", "1/3", "2/3", 0.8118], ["Ru", "2a", 0, 0, 0.2372], ["Ru", "2a", 0, 0, 0.3766], ["Ru", "2b", "1/3", "2/3", 0.6211], ["O", "6c", 0.1501, 0.8499, 0.3031], ["O", "6c", 0.1568, 0.8432, 0.9279], ["O", "6c", 0.1646, 0.8354, 0.6834], ["O", "6c", 0.4868, 0.5132, 0.5675]], "relaxed_in": "r²SCAN", "starting_structure": "a measured one from the Crystallography Open Database"}, "ground_state": {"method": "r²SCAN", "program": "our DFT code", "energy_above_hull_meV_per_atom": 0, "magnetic_order": "antiferromagnetic"}, "notes_on_the_results": {"notes": ["The highest energy at which Ba 5p holds most of the states is −11.01 eV, and the next band begins 4.50 eV above that.", "The remaining notes are on the crystal's structure and ground state.", "Without a U, the gap in r²SCAN of a compound with moments on an open d shell can be several times too narrow.", "The ground state leaves out spin–orbit coupling, which is strong on Ru, and can change or remove the moments, and with them the order and any gap."]}, "run_times": {"this_property": ["Our DFT code, r²SCAN single point with density of states, 2 runs (40 atoms, 75 k-points, 363-point k-mesh for the density of states, spin-polarised): 4.2 to 4.9 min each on 16 vCPUs (AMD EPYC).", "Of these, the runs added for the analysis of the shells (methods run: r²SCAN) used 79 vCPU-minutes.", "Of these, the runs added for the analysis of the band edges (methods run: r²SCAN) used 68 vCPU-minutes.", "A calculation may also rest on runs that weren't added for it."]}}